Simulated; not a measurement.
{"formula": "BaAl4O7", "space_group": "C2/c", "property": "band gap under pressure", "method": {"name": "r²SCAN, from cells of slightly less and more volume with the shape and atoms relaxed, at 0 K", "program": "dft", "known_error": "In our tests of r²SCAN on nine mostly stiff crystals without moments, the gap's dE/d ln V was on average 1.0 eV from the measured one and its dE/dP 7 meV per GPa, though a soft crystal's error per GPa can be many times that."}, "notes": ["The remaining notes are on the crystal's structure and ground state.", "The gap in r²SCAN is typically 20 to 30% too narrow, by our tests."], "values": {"gap_slope_with_pressure_meV_per_GPa": 40.8, "gap_slope_with_log_volume_eV": -4.39, "least_direct_gap_slope_with_log_volume_eV": -4.37, "hydrostatic_bulk_modulus_GPa": 107}, "structure": {"cell": {"a": 13.201, "b": 9.247, "c": 5.614, "beta": 104.46}, "sites": [["Ba", "4e", 0, 0.1977, 0.25], ["Al", "8f", 0.1239, 0.4351, 0.7849], ["Al", "8f", 0.1736, 0.085, 0.7943], ["O", "4e", 0, 0.4934, 0.25], ["O", "8f", 0.1246, 0.0287, 0.0413], ["O", "8f", 0.1336, 0.2582, 0.6976], ["O", "8f", 0.1878, 0.4488, 0.1092]], "relaxed_in": "r²SCAN", "starting_structure": "a guess, made by putting other elements into another crystal's structure, and relaxing or resizing it with learned potentials"}, "ground_state": {"method": "r²SCAN", "program": "dft", "energy_above_hull_meV_per_atom": 17, "band_gap_eV": 4.35, "magnetic_order": "none"}, "notes_on_the_results": {"notes": ["With 2% less and more volume (steps of 0.02 in ln V), and the shape and atoms relaxed, the pressure changes by +2.23 and −2.07 GPa, which is a bulk modulus of 107 GPa. Each 1% of volume changes a by 0.39%, b by 0.31% and c by 0.32%, and the angles too.", "The r²SCAN gap changes by +86 meV when squeezed and by −89 meV when stretched, so dE/d ln V is −4.39 eV and dE/dP is 40.8 meV per GPa.", "The gap stays direct, so the least direct gap has nearly the same slope."]}, "run_times": {"this_property": ["r²SCAN relaxation in a fixed cell, 7 runs (24 atoms, 135 k-points): from 10 s (2 steps) to 22 s (5 steps) on 16 vCPUs (AMD EPYC), summing to 2.0 min.", "r²SCAN single point with band energies, 3 runs (24 atoms, 32 k-points): from 6 s to 12 s (both of those: bands at 34 k-points) on 16 vCPUs, summing to 26 s.", "Together these used 39 vCPU-minutes."]}}